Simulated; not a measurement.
{"material": "amorphous Si₈₈P₇Al₅ oxide", "family": "silicate glasses and oxynitrides", "design": {"base": "Si", "second": "Al", "second_percent": 5, "third": "P", "third_percent": 7, "fourth": null, "fourth_percent": 0, "nitrogen": 0}, "nominal_atomic_percent": {"Al": 1.66, "O": 66.78, "P": 2.33, "Si": 29.24}, "method": "One cell of this glass, which learned potentials quenched from the melt and DFT then relaxed. One cell's values scatter about the glass's. Springs kept the hot anions from pairing. So fast a quench leaves more disorder than a real glass has, and the composition may really crystallise or unmix. VASP then calculated the cells in r²SCAN+rVV10 at one k-point, without spin. A cell counts as relaxed if no force is over 0.15 eV/Å. A learned potential proposes how the ions follow a strain or a field, and directions in which it slides are pinned. That can leave one cell's modulus a fifth too high. The moduli are Voigt's averages, an upper bound. Neighbours are counted within 1.32 times the cation's usual distance to its three nearest anions, and their means are over the cations. The mean bond length averages each kind of bond's median. The formation energy is from the elements' crystals and molecules, whose runs had their own cutoff and k-meshes, with no correction. The electrons' responses are plain r²SCAN's. The spectrum is of independent electrons on a finer mesh, with the empty bands raised by HSE06's shift. Tauc's line is fitted where α is 30,000 to 200,000 per cm, and no gap is given where it ends well below the cells' lowest transitions. The index is at 633 nm, from ε∞ in a finite field, with that spectrum's dispersion.", "check_against_measurements": {"summary": "Against measurements on dense films and bulk glasses of oxides and oxynitrides, this method's mean error, and its root-mean-square error in a change, were: density 1% low and 5% (45 cases); Young's modulus 18% low and 21% (29 cases); index 1% high and 3% (34 cases); dielectric constant κ 3% low and 37% (76 cases); Tauc gap 13% low and 23% (31 cases, and 1 with no value). Over amorphous materials of all sorts, they were 1% high and 2% for 50 bond lengths, and 1% high and 13% for 53 coordination numbers. No formation energy or thermal conductivity was compared.", "properties": {"density": {"bar": "met", "least_change_taken_as_resolved": "12%"}, "Young's modulus": {"bar": "missed, with an error in a change of 21% (23% among films), against a bar of 11% and 64% for predicting no change", "least_change_taken_as_resolved": "26%"}, "refractive index": {"bar": "missed, with an error in a change of 4.1% among films, against a bar of 3.5% and 19% for predicting no change", "least_change_taken_as_resolved": "7%"}, "dielectric constant κ": {"bar": "missed, with an error in a change of 37% (45% among films), against a bar of 15% and 90% for predicting no change", "least_change_taken_as_resolved": "57%"}, "Tauc gap": {"bar": "missed, with an error in a change of 23%, against a bar of 9% and 39% for predicting no change", "least_change_taken_as_resolved": "26%"}, "mean bond length": {"bar": "missed, with an error in a change of 2.7% among films, against a bar of 2% and 22% for predicting no change", "least_change_taken_as_resolved": "4%"}, "mean coordination number": {"bar": "missed, with an error in a change of 13% (15% among films), against a bar of 10% and 69% for predicting no change", "least_change_taken_as_resolved": "17%"}}}, "atoms_in_the_cell": {"Al": 2, "O": 66, "P": 2, "Si": 29}, "density_g_per_cm3": 2.16, "youngs_modulus_gpa": 59.665, "mean_coordination": 4.0, "mean_bond_length_angstrom": 1.621, "formation_energy_ev_per_atom": -2.949, "bulk_modulus_gpa": 36.936, "shear_modulus_gpa": 24.239, "failures": [], "structure_from_the_learned_potential": {"cubic_cell_side_angstrom": 11.531, "positions_angstrom": {"Al": [[7.811, 1.303, 1.288], [3.23, 0.397, 7.095]], "O": [[10.276, 4.826, 4.588], [0.655, 4.565, 6.356], [0.714, 10.221, 9.384], [7.96, 4.37, 3.41], [6.608, 9.841, 4.107], [2.29, 8.622, 5.419], [9.214, 4.024, 11.27], [0.958, 1.241, 9.808], [9.419, 7.974, 7.653], [8.958, 8.964, 2.945], [0.741, 3.787, 8.987], [0.888, 7.988, 10.813], [8.454, 0.226, 4.232], [7.006, 4.842, 0.992], [7.726, 7.641, 1.033], [1.553, 0.226, 7.381], [6.938, 7.319, 3.49], [0.946, 1.47, 3.322], [9.158, 10.089, 6.152], [5.354, 8.27, 9.356], [4.502, 1.24, 10.96], [3.513, 0.731, 3.451], [3.008, 5.655, 2.134], [10.599, 0.478, 8.286], [3.806, 6.536, 8.304], [2.861, 8.668, 9.376], [7.287, 9.632, 7.978], [7.201, 11.392, 2.031], [10.903, 0.332, 5.184], [7.784, 6.104, 10.396], [11.041, 8.918, 1.3], [0.565, 6.503, 1.385], [4.232, 3.534, 0.903], [6.956, 3.623, 10.095], [2.573, 3.054, 10.58], [8.621, 2.072, 9.059], [2.561, 1.522, 1.189], [1.485, 10.574, 3.986], [10.614, 5.652, 8.154], [4.873, 8.189, 4.947], [1.095, 5.84, 3.956], [3.875, 1.573, 5.987], [10.341, 3.071, 7.456], [10.341, 4.069, 2.097], [5.913, 0.696, 4.376], [0.508, 7.906, 8.205], [2.892, 3.273, 3.148], [0.053, 3.042, 11.496], [5.979, 10.692, 10.05], [7.402, 1.328, 11.086], [2.11, 8.037, 2.902], [9.969, 7.224, 11.216], [8.79, 1.142, 6.602], [11.362, 8.668, 3.937], [9.487, 1.781, 1.159], [3.941, 10.711, 5.644], [5.31, 4.52, 2.992], [4.033, 0.132, 8.569], [10.74, 10.974, 2.777], [4.133, 8.899, 7.341], [6.795, 2.473, 2.051], [7.398, 8.09, 5.929], [6.179, 1.559, 8.963], [9.363, 6.431, 2.704], [7.82, 8.724, 10.276], [11.182, 6.912, 5.94]], "P": [[4.018, 7.943, 8.591], [7.305, 2.139, 9.834]], "Si": [[0.248, 0.108, 3.83], [0.617, 0.145, 8.68], [8.226, 7.564, 2.549], [11.381, 4.272, 7.746], [3.858, 4.282, 2.308], [6.461, 8.346, 4.636], [7.752, 4.669, 11.116], [8.359, 7.449, 11.099], [7.035, 11.309, 3.608], [6.604, 9.345, 9.42], [1.028, 2.795, 10.228], [3.505, 2.311, 0.126], [1.216, 8.695, 9.418], [9.476, 4.881, 3.192], [10.497, 9.379, 2.737], [11.369, 7.607, 0.429], [10.801, 7.133, 7.5], [5.105, 0.474, 9.669], [4.377, 0.634, 4.793], [10.172, 3.162, 0.759], [9.643, 1.691, 7.836], [0.076, 5.535, 5.174], [6.74, 4.012, 2.389], [3.803, 9.053, 5.774], [2.454, 1.755, 2.789], [9.337, 0.047, 5.542], [1.69, 6.482, 2.578], [1.431, 8.951, 4.069], [8.335, 8.946, 6.937]]}}, "structure_relaxed_by_dft": {"cubic_cell_side_angstrom": 11.516, "positions_angstrom": {"Al": [[7.813, 1.286, 1.275], [3.219, 0.376, 7.077]], "O": [[10.278, 4.832, 4.598], [0.684, 4.586, 6.366], [0.683, 10.225, 9.386], [7.969, 4.345, 3.418], [6.579, 9.817, 4.082], [2.271, 8.596, 5.43], [9.199, 4.005, 11.271], [0.965, 1.274, 9.758], [9.388, 7.974, 7.64], [8.936, 8.945, 2.967], [0.732, 3.842, 9.008], [0.907, 7.996, 10.813], [8.434, 0.222, 4.21], [7.004, 4.85, 1.011], [7.743, 7.64, 1.017], [1.543, 0.193, 7.36], [6.923, 7.288, 3.463], [0.941, 1.472, 3.313], [9.13, 10.09, 6.145], [5.329, 8.263, 9.362], [4.509, 1.25, 10.944], [3.495, 0.707, 3.441], [3.023, 5.652, 2.142], [10.566, 0.488, 8.275], [3.754, 6.519, 8.372], [2.849, 8.708, 9.334], [7.246, 9.617, 7.954], [7.194, 11.36, 2.005], [10.878, 0.343, 5.179], [7.779, 6.084, 10.374], [11.001, 8.885, 1.305], [0.581, 6.489, 1.382], [4.242, 3.532, 0.916], [6.926, 3.604, 10.113], [2.587, 3.068, 10.562], [8.6, 2.118, 9.025], [2.559, 1.532, 1.183], [1.475, 10.563, 4.0], [10.574, 5.657, 8.133], [4.85, 8.154, 4.91], [1.109, 5.85, 3.96], [3.858, 1.553, 5.972], [10.359, 3.069, 7.437], [10.35, 4.055, 2.109], [5.899, 0.683, 4.357], [0.49, 7.909, 8.209], [2.9, 3.263, 3.155], [0.069, 3.042, 11.493], [5.972, 10.677, 10.044], [7.43, 1.313, 11.056], [2.114, 8.042, 2.901], [9.974, 7.2, 11.177], [8.763, 1.163, 6.58], [11.342, 8.655, 3.939], [9.488, 1.766, 1.169], [3.937, 10.671, 5.641], [5.319, 4.503, 3.015], [4.029, 0.125, 8.549], [10.725, 10.957, 2.772], [4.156, 8.83, 7.319], [6.8, 2.462, 2.034], [7.382, 8.078, 5.898], [6.179, 1.549, 8.95], [9.36, 6.411, 2.689], [7.817, 8.706, 10.243], [11.176, 6.926, 5.935]], "P": [[3.998, 7.93, 8.6], [7.301, 2.135, 9.82]], "Si": [[0.239, 0.114, 3.83], [0.601, 0.154, 8.661], [8.221, 7.545, 2.538], [11.372, 4.289, 7.744], [3.87, 4.277, 2.323], [6.439, 8.32, 4.605], [7.739, 4.657, 11.114], [8.364, 7.432, 11.065], [7.018, 11.281, 3.583], [6.588, 9.328, 9.407], [1.038, 2.818, 10.216], [3.512, 2.321, 0.124], [1.206, 8.706, 9.413], [9.482, 4.868, 3.2], [10.472, 9.362, 2.741], [11.362, 7.589, 0.424], [10.774, 7.142, 7.492], [5.096, 0.47, 9.653], [4.366, 0.613, 4.781], [10.173, 3.149, 0.77], [9.622, 1.708, 7.813], [0.094, 5.546, 5.18], [6.746, 3.999, 2.397], [3.795, 9.012, 5.763], [2.451, 1.75, 2.784], [9.309, 0.059, 5.527], [1.702, 6.482, 2.577], [1.424, 8.941, 4.076], [8.305, 8.939, 6.915]]}}, "run_times": ["melt and quench on the learned potential PET-MAD-S 1.6 (with VASP's single points, to correct its pressure), 6 runs (99 to 100 atoms): 2,520 to 10,606 s each on 4 vCPUs (AMD EPYC, Intel Xeon).", "r²SCAN+rVV10 relaxation in VASP, 6 runs (99 to 100 atoms): 220 to 694 s each on 16 vCPUs (AMD EPYC, Intel Xeon).", "r²SCAN response to a field in VASP, 4 runs (99 to 100 atoms): 697 to 1,661 s each on 16 vCPUs (AMD EPYC, Intel Xeon).", "r²SCAN response to a field in VASP (again, by damped steps, as the Born charges had missed their sum rule), 4 runs (99 to 100 atoms): 1,092 to 3,605 s each on 16 vCPUs (AMD EPYC, Intel Xeon).", "r²SCAN+rVV10 force constants in VASP, 4 runs (99 to 100 atoms): 594 to 1,186 s each on 16 vCPUs (AMD EPYC).", "r²SCAN+rVV10 elastic constants in VASP, 6 runs (99 to 100 atoms): 789 to 1,532 s each on 16 vCPUs (AMD EPYC).", "HSE06 levels in VASP, 4 runs (99 to 100 atoms): 146 to 170 s each on 16 vCPUs (AMD EPYC).", "r²SCAN optical spectrum in VASP, 4 runs (99 to 100 atoms): 535 to 768 s each on 16 vCPUs (AMD EPYC, Intel Xeon)."]}